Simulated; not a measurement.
{"formula": "KCrCl2F", "space_group": "P4/mmm", "property": "optical response and colour of a metal", "method": {"name": "r²SCAN+U (U = 1 eV on Cr)", "program": "dft", "known_error": "In our tests on 21 metals, its reflectance near 633 nm missed the measured one by 4 percentage points in the median, but by 19 to 28 in copper, TiN and AuAl₂, and in an earlier test by 38 in VN."}, "notes": ["The spectrum is that of independent particles, without local fields or spin–orbit coupling. The free electrons' damping isn't calculated, but taken as 0.1 eV. The transitions between bands are smeared by 0.1 eV, and their lifetimes, which would smooth peaks and dips, are left out.", "A reflectance is a flat surface's at normal incidence, and the colour is that of its mirror reflection in daylight. They and ε are means over polarisations. The film is free-standing and has that mean ε, and the sunlight is AM1.5G. The sphere is far smaller than the wavelength, and a value for a range is a mean over photon energy. The dip is the lowest clear local minimum from 390 to 750 nm, and its place is only rough.", "These are the figures of the magnetic order that is given, and can change much with that order. The plasma energy and colour can be far off if the moments are false.", "The remaining notes are on the crystal's structure and ground state.", "r²SCAN+U can choose the wrong magnetic order, or give one to a crystal that really has none."], "caution": "Some of these results are doubtful; see the notes after them.", "structure": {"cell": {"a": 5.168, "c": 3.927}, "sites": [["K", "1a", 0, 0, 0], ["Cr", "1d", 0.5, 0.5, 0.5], ["Cl", "2e", 0, 0.5, 0.5], ["F", "1c", 0.5, 0.5, 0]], "relaxed_in": "r²SCAN+U (U = 1 eV on Cr)", "starting_structure": "a calculated one from the Alexandria database"}, "values": {"unscreened_plasma_energy_of_free_electrons_eV": null, "polarisation_of_plasmon_and_onset": "none, as they are those of the mean ε", "lowest_plasmon_eV": null, "interband_onset_eV": 1.73, "reflectance_percent": {"450 nm": 5, "550 nm": 16, "633 nm": 14, "650 nm": 13}, "permittivity_at_633_nm": {"ε1": 4.1, "ε2": 1.6}, "dip_in_reflectance": {"wavelength_nm": 480, "reflectance_percent": 4}, "interband_ε2": {"0.5 eV": 0.0, "0.75 eV": 0.0, "1 eV": 0.0, "1.25 eV": 0.05, "1.5 eV": 0.49, "2 eV": 1.8, "3 eV": 0.02, "5 eV": 0.39}, "colour_CIELAB": {"L*": 43, "a*": -1, "b*": 30, "C*": 30}, "sunlight_absorbed_by_an_opaque_piece_percent": 90, "daylight_through_a_10_nm_film_percent": 81, "width_of_hyperbolic_range_eV": 0.0, "absorption_of_a_small_sphere_in_water_um2_per_um3": {"400 to 700 nm": 5.4, "700 to 1350 nm": 0.78}, "mean_interband_ε2_from_800_to_2500_nm": 0.09}, "ground_state": {"method": "r²SCAN+U", "program": "dft", "energy_above_hull_meV_per_atom": 6, "magnetic_order": "antiferromagnetic"}, "notes_on_the_results": {"notes": ["In this method it is a semimetal, whose few free carriers depend on how the Fermi level is smeared. Their plasma energy comes out about 0.3 eV (0.3 across c and 0.1 along c), which is too rough to count as a value, and the plasmon gets none either.", "Up to 8 eV, the mean ε₂ of the transitions between bands has local peaks of 2.9 at 2.2 eV, 0.42 at 4.3 eV and 1.3 at 5.7 eV. It first reaches 1 at 1.73 eV.", "At 633 nm, by axis, ε is 4.8 + 2.5i across c and 2.8 + 0.00i along c. Depending on the polarisation, it reflects 17% across c and 7% along c, a contrast of 11 points by the unrounded values.", "Between 0.5 and 5 eV, a small sphere of it in water absorbs with its most prominent peak at 2.28 eV, where its cross-section for each volume is 18 μm² per μm³ and ε is 0.75 + 3.1i for the polarisation that absorbs most. The sphere's plasmon needs ε₁ near −3.5 and a small ε₂.", "The remaining notes are on the crystal's structure and ground state.", "The lowest calculated mixture of competing phases rests on the fitted energy of Cr, with which that metal's compounds are usually off by 0.1 eV for each of its atoms, and seldom by over 0.3. Alloys and other metal-rich compounds of Cr are left out in r²SCAN+U, and one of them might lower the mixture.", "The Cr ions lie on a symmetry axis and, by a rough count from the net moment, may have their d level partly filled, and no run started from a Jahn–Teller distortion that alternates from ion to ion. So r²SCAN+U could have missed a gap that needs such a distortion, or an order of the orbitals or charges.", "The crystal comes out as a metal with its U, which suits insulators: a U favours moments, and an order of charges or orbitals that would open a gap can be missed."]}, "run_times": {"this_property": ["r²SCAN+U single point with independent-particle optics (10 atoms, 400 k-points, 100-point k-mesh for the optics, 115 bands, k·p interpolation between the k-points, spin-polarised): 86 s on 4 vCPUs (Intel Xeon)."]}}